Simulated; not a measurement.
{"material": "amorphous B₆₉N₃₁ at 2.935 g/cm³", "family": "covalent amorphous films", "design": {"base": "B", "second": "N", "second_percent": 31, "third": null, "third_percent": 0, "fourth": null, "fourth_percent": 0, "packing": 94}, "nominal_atomic_percent": {"B": 69.0, "N": 31.0}, "method": "One cell of this glass, which learned potentials quenched from the melt and DFT then relaxed. One cell's values scatter about the glass's. Springs hindered gas molecules from forming while it was hot, and where there is Si they also hinder any O from bonding to C or H. The density is an input. So fast a quench leaves far more dangling bonds than a real film has, and the composition may really crystallise or unmix. VASP then calculated the cells in r²SCAN+rVV10 at one k-point, without spin. A cell counts as relaxed if no force is over 0.15 eV/Å. A learned potential proposes how the ions follow a strain or a field, and directions in which it slides are pinned. That can leave one cell's modulus a fifth too high. The moduli are Voigt's averages, an upper bound. Neighbours are counted within 0.4 Å of the sum of their covalent radii but not across four-membered rings, and their means are over the atoms other than hydrogen. The mean bond length averages each kind of bond's median, and leaves out bonds to hydrogen. The formation energy is from the elements' crystals and molecules, whose runs had their own cutoff and k-meshes, with no correction. The electrons' responses are plain r²SCAN's. The spectrum is of independent electrons on a finer mesh, with the empty bands raised by HSE06's shift. The index is at 633 nm, from ε∞ in a finite field, with that spectrum's dispersion. A defect's absorption can pull a cell's index below √ε∞.", "check_against_measurements": {"summary": "Against measurements on deposited films, at their measured densities, this method's mean error, and its root-mean-square error in a change, were: Young's modulus 15% high and 31% (9 cases, and 4 with no value); index 31% high and 76% (10 cases, and 7 with no value); dielectric constant κ 4% low and 23% (13 cases, and 1 with no value). Over amorphous materials of all sorts, they were 1% high and 2% for 50 bond lengths, and 1% high and 13% for 53 coordination numbers. The index did no better than predicting no change. No formation energy or thermal conductivity was compared.", "properties": {"Young's modulus": {"bar": "missed, with an error in a change of 31%, against a bar of 22% and 143% for predicting no change", "least_change_taken_as_resolved": "37%"}, "dielectric constant κ": {"bar": "missed, with an error in a change of 23%, against a bar of 15% and 40% for predicting no change", "least_change_taken_as_resolved": "27%"}, "mean bond length": {"bar": "missed, with an error in a change of 2.7% among films, against a bar of 2% and 22% for predicting no change", "least_change_taken_as_resolved": "4%"}, "mean coordination number": {"bar": "missed, with an error in a change of 13% (15% among films), against a bar of 10% and 69% for predicting no change", "least_change_taken_as_resolved": "17%"}}, "failed": {"refractive index": "an error in a change of 76%, against a bar of 3.5% and 18% for predicting no change"}}, "atoms_in_the_cell": {"B": 69, "N": 31}, "density_g_per_cm3": 2.935, "youngs_modulus_gpa": 520.842, "mean_coordination": 4.58, "mean_bond_length_angstrom": 1.645, "formation_energy_ev_per_atom": -0.387, "pressure_gpa": 10.353, "bulk_modulus_gpa": 286.121, "shear_modulus_gpa": 217.633, "hse06_gap_between_levels_at_gamma_ev": 1.358, "failures": ["It gave no response to a field. Its ε∞ was very uneven or far too large, as a level in the gap can make it, and is left out."], "structure_from_the_learned_potential": {"cubic_cell_side_angstrom": 8.74, "positions_angstrom": {"B": [[7.406, 5.677, 1.065], [3.487, 5.218, 3.798], [5.69, 1.233, 0.13], [8.445, 7.281, 7.338], [4.951, 6.222, 6.95], [0.942, 3.644, 2.797], [8.576, 3.41, 5.857], [5.768, 5.366, 3.872], [3.34, 4.558, 6.449], [0.192, 3.056, 0.925], [4.396, 6.861, 2.24], [2.864, 3.05, 4.396], [2.73, 7.212, 6.492], [7.402, 4.779, 6.142], [8.281, 5.578, 2.884], [0.436, 7.717, 5.457], [5.501, 2.12, 1.492], [8.338, 1.576, 1.996], [6.979, 0.968, 1.192], [2.53, 7.436, 3.959], [4.739, 8.571, 0.102], [1.009, 0.57, 5.631], [7.504, 1.632, 8.207], [5.951, 5.616, 5.628], [5.545, 0.532, 4.118], [7.128, 7.316, 0.097], [8.551, 6.405, 0.019], [7.603, 6.711, 5.969], [5.934, 2.248, 4.243], [5.568, 5.881, 0.039], [6.943, 3.432, 2.819], [4.255, 2.368, 8.666], [8.705, 7.911, 2.048], [8.531, 1.759, 5.549], [3.147, 5.882, 0.073], [4.625, 4.363, 1.651], [7.743, 7.644, 4.439], [8.117, 4.388, 4.548], [0.939, 1.497, 0.644], [5.901, 7.273, 6.145], [3.011, 2.374, 1.84], [5.723, 4.43, 6.809], [3.403, 0.222, 7.675], [5.595, 1.315, 5.672], [8.279, 3.999, 7.361], [2.448, 4.318, 0.164], [6.79, 4.115, 0.457], [0.387, 5.508, 1.282], [1.443, 5.263, 5.022], [0.809, 8.55, 7.274], [2.659, 0.681, 5.206], [4.479, 2.602, 5.449], [8.702, 5.625, 7.195], [7.081, 1.319, 4.932], [0.888, 1.639, 6.899], [8.604, 0.448, 4.361], [4.55, 2.977, 3.63], [6.916, 1.01, 6.698], [2.169, 7.281, 0.333], [4.29, 0.516, 2.948], [5.975, 7.705, 4.299], [4.916, 8.488, 5.498], [6.994, 8.075, 7.13], [5.621, 7.404, 7.973], [1.005, 4.454, 6.648], [2.362, 2.401, 6.968], [6.872, 6.997, 2.229], [3.059, 8.533, 0.975], [1.797, 1.004, 2.843]], "N": [[2.773, 4.559, 4.882], [3.555, 3.429, 0.843], [4.586, 3.746, 6.297], [2.058, 2.651, 3.106], [0.35, 0.53, 2.865], [2.252, 3.904, 7.315], [7.09, 4.709, 3.524], [7.874, 3.197, 8.571], [8.321, 2.971, 2.458], [2.983, 2.112, 5.514], [2.231, 1.083, 1.33], [3.27, 6.497, 3.247], [6.005, 3.518, 1.617], [8.129, 7.014, 3.141], [3.514, 5.98, 7.042], [5.678, 6.749, 3.134], [1.167, 4.228, 1.182], [1.68, 6.872, 5.138], [3.352, 1.7, 7.811], [0.296, 1.018, 8.154], [7.281, 8.198, 1.314], [4.552, 4.445, 3.192], [3.559, 8.448, 6.058], [4.286, 8.287, 1.741], [0.835, 6.981, 1.068], [2.792, 0.187, 3.708], [5.788, 4.549, 8.223], [4.47, 5.804, 1.07], [4.304, 1.946, 2.466], [2.108, 7.981, 7.67], [0.602, 4.813, 3.79]]}}, "structure_relaxed_by_dft": {"cubic_cell_side_angstrom": 8.74, "positions_angstrom": {"B": [[7.322, 5.778, 0.98], [3.512, 5.2, 3.805], [5.705, 1.265, 8.71], [8.433, 7.291, 7.241], [5.009, 5.935, 7.221], [1.016, 3.677, 2.713], [8.58, 3.368, 5.826], [5.798, 5.32, 3.823], [3.349, 4.528, 6.447], [0.297, 3.12, 0.808], [4.382, 6.836, 2.243], [2.84, 3.049, 4.39], [2.789, 7.199, 6.533], [7.405, 4.699, 6.084], [8.389, 5.623, 2.911], [0.428, 7.724, 5.493], [5.531, 2.09, 1.442], [8.103, 1.577, 2.206], [6.911, 0.994, 1.243], [2.518, 7.426, 3.957], [4.728, 8.545, 0.134], [1.04, 0.567, 5.589], [7.528, 1.667, 8.405], [6.029, 5.588, 5.539], [5.582, 0.445, 4.243], [7.128, 7.377, 0.074], [8.542, 6.45, 8.724], [7.499, 6.772, 5.917], [5.893, 2.127, 4.444], [5.676, 5.886, 0.22], [7.09, 3.663, 2.478], [4.214, 2.374, 8.664], [8.668, 7.945, 2.022], [8.679, 1.811, 5.354], [3.127, 5.878, 0.071], [4.621, 4.356, 1.662], [7.663, 7.752, 4.4], [8.161, 4.342, 4.491], [1.126, 1.645, 0.451], [5.832, 7.091, 6.285], [3.073, 2.364, 1.848], [5.782, 4.293, 6.671], [3.37, 0.213, 7.746], [5.535, 1.276, 5.782], [8.297, 4.037, 7.345], [2.469, 4.337, 0.159], [6.72, 4.228, 0.328], [0.376, 5.559, 1.314], [1.456, 5.265, 5.018], [0.801, 8.554, 7.253], [2.654, 0.663, 5.19], [4.393, 2.574, 5.34], [8.675, 5.634, 7.176], [7.083, 1.815, 5.614], [0.871, 1.657, 6.866], [8.604, 0.41, 4.366], [4.682, 2.936, 3.622], [6.54, 0.942, 7.052], [2.189, 7.276, 0.364], [4.328, 0.475, 2.936], [5.897, 7.555, 4.352], [4.959, 8.373, 5.639], [6.902, 8.018, 7.18], [5.603, 7.342, 8.055], [1.027, 4.453, 6.633], [2.355, 2.394, 6.948], [6.87, 6.964, 2.196], [3.037, 8.531, 0.99], [1.787, 1.042, 2.815]], "N": [[2.789, 4.557, 4.889], [3.557, 3.428, 0.857], [4.597, 3.692, 6.214], [2.097, 2.665, 3.085], [0.323, 0.569, 2.825], [2.264, 3.886, 7.307], [7.122, 4.676, 3.463], [7.848, 3.273, 8.543], [8.383, 2.984, 2.316], [2.949, 2.102, 5.493], [2.26, 1.112, 1.314], [3.262, 6.472, 3.244], [6.003, 3.55, 1.506], [8.12, 7.04, 3.139], [3.543, 5.939, 7.087], [5.679, 6.722, 3.117], [1.188, 4.304, 1.154], [1.667, 6.854, 5.12], [3.326, 1.685, 7.816], [0.275, 1.037, 8.124], [7.248, 8.224, 1.31], [4.59, 4.41, 3.211], [3.576, 8.42, 6.043], [4.302, 8.276, 1.737], [0.801, 7.021, 1.041], [2.804, 0.188, 3.684], [5.606, 4.619, 8.07], [4.474, 5.782, 1.108], [4.381, 1.92, 2.465], [2.101, 7.98, 7.667], [0.648, 4.796, 3.761]]}}, "run_times": ["melt and quenches on learned NEPs in LAMMPS, and an anneal on PET-MAD-S 1.6, 6 runs (100 atoms): 5,361 to 5,892 s each on 4 vCPUs (AMD EPYC).", "r²SCAN+rVV10 relaxation in VASP, 6 runs (100 atoms): 225 to 1,253 s each on 16 vCPUs (AMD EPYC, Intel Xeon).", "r²SCAN response to a field in VASP, 4 runs (100 atoms): 330 to 543 s each on 16 vCPUs (Intel Xeon).", "r²SCAN+rVV10 force constants in VASP, 2 runs (100 atoms): 415 to 491 s each on 16 vCPUs (AMD EPYC, Intel Xeon).", "r²SCAN+rVV10 elastic constants in VASP, 4 runs (100 atoms): 403 to 1,048 s each on 16 vCPUs (Intel Xeon).", "HSE06 levels in VASP, 4 runs (100 atoms): 42 to 52 s each on 16 vCPUs (AMD EPYC, Intel Xeon).", "r²SCAN optical spectrum in VASP, 4 runs (100 atoms): 182 to 259 s each on 16 vCPUs (AMD EPYC).", "r²SCAN+rVV10 force constants in VASP, with no result, 2 runs: 308 to 407 s each on 16 vCPUs (AMD EPYC).", "r²SCAN+rVV10 elastic constants in VASP, with no result, 2 runs: 223 to 231 s each on 16 vCPUs (Intel Xeon)."]}